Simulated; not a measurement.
{"formula": "BaSn2IF5", "space_group": "Pmma", "property": "dielectric response", "method": {"name": "r²SCAN perturbation theory, at 0 K", "program": "dft", "known_error": "In our tests against measurements, in r²SCAN, electronic permittivities of main-group and closed-shell compounds were typically 4% too high (65 crystals)."}, "notes": ["The indices and the reflectance, at normal incidence, hold well below the gap and above the vibrations, and the polarisability is by Clausius and Mossotti's relation. A single permittivity is a mean over directions, and the single index and the reflectance follow from the mean electronic permittivity. The principal indices are listed lowest first, and the birefringence is their spread.", "Tensors have x along a and y in the plane of a and b, and a Born tensor is that of the atom at its site's listed position, with a row for each direction of the field. An element's sites are numbered in the structure's order.", "The listed frequencies are harmonic, at Γ and transverse, with each degenerate set given once, and a negative one is imaginary. Stability away from Γ wasn't calculated.", "The values leave out spin–orbit coupling.", "The remaining notes are on the crystal's structure and ground state.", "The gap of a halide in r²SCAN is typically 25 to 35% too narrow, by our tests.", "With spin–orbit coupling a gap in r²SCAN is usually too narrow, so it needn't be nearer the real one than the gap without."], "structure": {"cell": {"a": 9.259, "b": 4.251, "c": 9.384}, "sites": [["Ba", "2e", 0.25, 0, 0.0307], ["Sn", "4j", 0.0386, 0.5, 0.7084], ["I", "2e", 0.25, 0, 0.4233], ["F", "2f", 0.25, 0.5, 0.8372], ["F", "4i", 0.0597, 0, 0.8096], ["F", "4j", 0.0975, 0.5, 0.1159]], "relaxed_in": "r²SCAN", "starting_structure": "a calculated one from the Open Quantum Materials Database"}, "values": {"static_permittivity": null, "electronic_permittivity": 4.01, "ionic_permittivity": null, "refractive_index": 2.0, "principal_refractive_indices": [1.85, 2.054, 2.096], "birefringence": 0.246, "reflectance_below_the_gap": 0.112, "electronic_polarisability_Å3_per_formula_unit": 22.1, "static_permittivity_tensor": null, "electronic_permittivity_tensor": [[4.39, 0, 0], [0, 4.22, 0], [0, 0, 3.42]], "born_charges_e": [{"site": "Ba", "mean": 2.95, "tensor": [[2.5, 0, 0], [0, 2.76, 0], [0, 0, 3.57]]}, {"site": "Sn", "mean": 3.4, "tensor": [[3.48, 0, 0.37], [0, 3.78, 0], [0.07, 0, 2.95]]}, {"site": "I", "mean": -1.7, "tensor": [[-2.13, 0, 0], [0, -1.78, 0], [0, 0, -1.18]]}, {"site": "F1", "mean": -1.79, "tensor": [[-2.81, 0, 0], [0, -0.84, 0], [0, 0, -1.72]]}, {"site": "F2", "mean": -1.69, "tensor": [[-0.95, 0, -0.43], [0, -2.67, 0], [-0.31, 0, -1.44]]}, {"site": "F3", "mean": -1.45, "tensor": [[-1.31, 0, 0.81], [0, -1.18, 0], [0.77, 0, -1.84]]}], "infrared_active_frequencies_cm-1": [-49, 33, 55, 66, 70, 90, 93, 98, 137, 140, 142, 179, 207, 213, 222, 244, 253, 283, 293, 389, 446], "permittivity_that_each_adds": null, "other_optical_frequencies_cm-1": [-44, -43, -39, 33, 49, 51, 54, 59, 60, 72, 87, 102, 117, 128, 142, 146, 147, 181, 215, 218, 227, 230, 244, 265, 279, 287, 288, 291, 394, 462], "highest_polar_longitudinal_frequency_cm-1": 483}, "ground_state": {"method": "r²SCAN", "program": "dft", "energy_above_hull_meV_per_atom": 0, "magnetic_order": "none"}, "notes_on_the_results": {"notes": ["Light that passes straight through the layers has indices of 2.054 and 2.096, which differ by 0.042.", "The static permittivity is too unsure to count as a result. A vibration at Γ is imaginary, at 49i cm⁻¹, so in r²SCAN the crystal would distort, unless zero-point motion or heat holds it. The ions' response holds only at a minimum. Moving the atoms along the vibration at 49i cm⁻¹ would lower the space group to Pma2. From the electrons and the real vibrations alone, the static permittivity would be 55.8 along a, 13.1 along b and 10.9 along c, with a mean of 26.6. That leaves out a polar vibration that came out imaginary or at zero, so a real crystal's value may be far higher for a field along that vibration's dipole.", "The lowest optical vibration's kinetic energy is 56% Sn, 21% F and 18% I, and the highest one's 87% F and 13% Sn.", "By site, the lowest vibration's kinetic energy is 56% Sn, 18% I and 15% F2.", "The structure's symmetry forbids piezoelectricity."]}, "run_times": {"this_property": ["r²SCAN DFPT Γ-point phonons, permittivity and Born charges with their ground state (18 atoms, 40 k-points, further k-points of its own for the field's response): 76 s on 16 vCPUs (AMD EPYC)."]}}